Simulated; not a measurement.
{"formula": "W3MoSe8", "space_group": "P-6m2", "property": "orbital make-up of the electronic states", "method": {"name": "r²SCAN+rVV10, with Löwdin's projections of the states", "program": "our DFT code", "known_error": "In our tests on 61 crystals, our DFT code and VASP agreed within 0.05 eV on a centre and 1 point on a share nine times in ten, but another choice of orbitals often changes a share by 10 to 60% of itself, and typically moves a centre by 0.1 eV, or by 0.3 for an early metal's d and 0.7 for a metal's p."}, "notes": ["Our DFT code projects the states on free atoms' orbitals, made orthogonal by Löwdin's method, and our own script averages over energy, so counts and shares are approximate.", "A shell's centre is the mean energy of the middle 80% of its filled states, over all its element's atoms, and its marks are the means around their 10% and 90% points. Its count includes its share of the bonds, so a formally empty shell has one too.", "Energies are from the valence-band top, and states are counted down to −17 eV. A shell may have gaps between its marks, so its centre is a mean and needn't be a level. Weight in a distant band can pull a mark far out, and the centre too.", "The shares of the highest filled and the lowest empty state are means over any states that are degenerate with them. Those within 0.3 eV can differ, since a flatter band nearby can outweigh that state.", "The rest of the states lies in shells that aren't named, such as most elements' outer s, or in no orbital, as between the atoms. Most metals' empty p shells aren't projected on, so their neighbours' counts and shares take in part of that weight.", "These states are calculated without spin–orbit coupling, which would split Se 4p and W 5d."], "caution": "The crystal's structure or ground state is in some doubt; see the notes after the results.", "structure": {"cell": {"a": 3.301, "c": 26.27}, "sites": [["W", "1a", 0, 0, 0], ["W", "2h", "1/3", "2/3", 0.2502], ["Mo", "1b", 0, 0, 0.5], ["Se", "2g", 0, 0, 0.1868], ["Se", "2g", 0, 0, 0.3136], ["Se", "2h", "1/3", "2/3", 0.0634], ["Se", "2h", "1/3", "2/3", 0.4369]], "relaxed_in": "r²SCAN+rVV10", "starting_structure": "a calculated one from the Alexandria database"}, "values": {"filled_shells": {"W 5d": {"electrons_per_atom": 5.0, "centre_eV": -3.19, "lower_mark_eV": null, "upper_mark_eV": -0.9}, "Mo 4d": {"electrons_per_atom": 5.2, "centre_eV": -3.09, "lower_mark_eV": null, "upper_mark_eV": -1.0}, "Se 4p": {"electrons_per_atom": 4.2, "centre_eV": -3.72, "lower_mark_eV": -6.1, "upper_mark_eV": -1.6}}, "shares_within_0.3_eV_of_the_valence_band_top_percent": {"W 5d": 57, "Se 4p": 28, "Mo 4d": 8, "the rest": 7}, "shares_within_0.3_eV_of_the_conduction_band_bottom_percent": {"Mo 4d": 46, "Se 4p": 30, "W 5d": 18, "the rest": 7}, "shares_of_the_highest_filled_state_percent": {"W 5d": 57, "Se 4p": 27, "Mo 4d": 9, "the rest": 8}, "shares_of_the_lowest_empty_state_percent": {"Se 4p": 35, "Mo 4d": 30, "W 5d": 28, "the rest": 7}}, "ground_state": {"method": "r²SCAN+rVV10", "program": "our DFT code", "energy_above_hull_meV_per_atom": 1, "magnetic_order": "none"}, "notes_on_the_results": {"notes": ["Part of W 5d lies far down, among the s bands, which pull its lower mark down to −8.2 eV, so that isn't given as a value.", "Part of Mo 4d lies far down, among the s bands, which pull its lower mark down to −7.6 eV, so that isn't given as a value.", "The remaining notes are on the crystal's structure and ground state.", "The crystal's relaxation began in space group P3m1 with 12 atoms in the primitive cell, and ended within 0.03 Å of the higher symmetry of space group P-6m2.", "At its size, the gap in r²SCAN+rVV10 is typically 20 to 40% too narrow, by our tests, and can be under half the real one."]}, "run_times": {"this_property": ["Our DFT code, r²SCAN+rVV10 single point with density of states (12 atoms, 243 k-points, 1,083-point k-mesh for the density of states): 28 s on 16 vCPUs (AMD EPYC)."]}}